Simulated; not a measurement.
{"formula": "LaCu2In", "space_group": "Fm-3m", "property": "surface energy and work function", "of": {"face": "(1 1 0)", "termination": "LaCu2In, with LaCu2In at 2.42 Å beneath it as cut"}, "method": {"name": "r²SCAN on a slab", "program": "dft", "known_error": "In our r²SCAN tests, work functions were 0.2 eV too low on average and up to 0.7 (37 faces of 16 crystals), and five elements' mean surface energies within 21% of measurement; compounds' are untested."}, "notes": ["The surface stress is rough: in our test on one face of a metal, it went from 0.8 to 1.9 N/m with the mesh and the thickness.", "The cut breaks 12.1 Cu–Cu (3.43 Å), 12.1 Cu–In (2.97 Å), 12.1 La–Cu (2.97 Å) and 12.1 La–In (3.43 Å) bonds per nm², for the two new faces together.", "The slab is bare and stoichiometric. A learned potential (PET-OMat) chose its cut and starting positions, from which r²SCAN relaxed it, with its middle held. A reconstruction may have been missed, and no other thickness was tried.", "The remaining notes are on the crystal's structure and ground state.", "A real form can lie above another if it is made at high pressure or temperature. DFT can also misrank two forms, as r²SCAN puts rutile above anatase, and hcp Co above bcc."], "structure": {"cell": {"a": 6.852}, "sites": [["La", "4a", 0, 0, 0], ["Cu", "8c", 0.25, 0.25, 0.25], ["In", "4b", 0.5, 0.5, 0.5]], "relaxed_in": "r²SCAN", "starting_structure": "a measured one from the Crystallography Open Database", "slab": {"atoms": 24, "thickness_A": 14.5, "surface_cell": {"a": 4.84, "b": 6.85, "gamma": 90.0}}}, "values": {"surface_energy_J_per_m2": 1.04, "work_function_eV": 2.93, "tensile_surface_stress_averaged_over_directions_N_per_m": 2.0, "outer_atoms_move_out_from_slab_middle_A": {"La": 0.29, "Cu": -0.18, "In": -0.16}}, "ground_state": {"method": "r²SCAN", "program": "dft", "energy_above_hull_meV_per_atom": 68, "magnetic_order": "none"}, "notes_on_the_results": {"notes": ["The remaining notes are on the crystal's structure and ground state.", "Another structure of this formula, one from Alexandria in space group Pmma, lies 32 meV per atom below the crystal."]}, "run_times": {"this_property": ["The learned potential PET-OMat, first guess at the structure, which DFT may not use (4 atoms): 11 s on 4 vCPUs (Intel Xeon).", "The learned potential PET-OMat, screening and relaxations of candidate slabs, 3 runs (at most 112 atoms): from 40 s (1 face) to 2.5 min (8 faces) on 16 vCPUs, summing to 4.4 min.", "r²SCAN relaxation in a fixed cell, 2 runs (cell with vacuum): 67 s (16 atoms, 64 k-points, 5 steps) and 2.0 min (24 atoms, 48 k-points, 6 steps) on 4 vCPUs (Intel Xeon 6975P-C).", "r²SCAN relaxation in a fixed cell, 3 runs (cell with vacuum): from 2.1 min (32 atoms, 40 k-points, 5 steps) to 3.9 min (40 atoms, 32 k-points, 7 steps) on 16 vCPUs (AMD EPYC), summing to 8.2 min.", "r²SCAN single point, 4 runs: from 21 s (4 atoms, 2,448 k-points) to 2.8 min (24 atoms, 96 k-points, cell with vacuum) on 4 vCPUs (Intel Xeon), summing to 4.8 min.", "r²SCAN single point, 6 runs: from 14 s (16 atoms, 144 k-points, cell with vacuum) to 3.2 min (40 atoms, 72 k-points, cell with vacuum) on 16 vCPUs (AMD EPYC), summing to 9.1 min.", "Together these used 6.3 vCPU-hours.", "These runs were for 5 cuts of its faces together."]}}